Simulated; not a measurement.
{"material": "Fm-3m Co(111) on P6₃/mmc Ti₂GaN(0001)", "family": "joints between two conductors", "design": {"substrate": "Ti2GaN", "film": "Co Fm-3m", "fit": 1}, "method": "One abrupt interface between two stoichiometric slabs in vacuum, at 0 K, with the film strained to the substrate. Indices are on the axes of each space group's standard setting. Each crystal was relaxed beforehand in r²SCAN+rVV10 in VASP. The learned potential PET-MAD ranked its faces and endings, and with D3 chose the arrangement, and but for magnetic metals and some other magnets set the film's thinning and inner displacements and each slab's far face, which DFT holds as they are. r²SCAN+rVV10 in our DFT code (PAW, 480 eV, dipole correction) relaxed up to 6 Å on each side of the interface, and the same atoms of each slab alone, for up to three pairs of endings. The values are those of the pair with the highest work of separation less the cost of its two cuts, which is the potential's less what the bare slabs gain in DFT.", "check_against_measurements": {"summary": "The works were compared with published values for 30 pairs. The 6 pairs of solid elements, whose values rest on estimated surface energies, were 0.27 J/m² off (root mean square), but the 24 of a metal on a carbide, nitride or boride, mostly measured as liquid drops and then raised by 28% (the median by which the solid metals' calculated surface energies exceed their liquids' measured surface tensions), were 1.3 J/m² too high on average, and their differences hardly beat predicting none (1.15 against 1.26 J/m²). The work functions of 41 faces, nearly all of elements, were 0.31 eV off, and 0.11 eV too low on average. Works between other compounds, and the distance, are unchecked. About a fifth of the library was added after this comparison: most of its magnets, ordered alloys and semimetals, every crystal of over 24 atoms, and those with Pr, Nd or a noble gas.", "properties": {"work of separation": {"bar": "missed, with an error in a change of 1.18 J/m², against a bar of 0.45 and 1.44 for predicting no change", "least_change_taken_as_resolved": "1.45 J/m²"}, "contact potential": {"bar": "missed, with an error in a change of 0.41 eV, against a bar of 0.30 and 0.82 for predicting no change", "least_change_taken_as_resolved": "0.45 eV"}}}, "warnings": ["Nothing tests how far the two crystals would react in time, or whether this interface could be grown. Other faces, endings or oxygen contents can give very different values."], "substrate": {"formula": "Ti2GaN", "space_group": "P6_3/mmc", "lattice_lengths_A": [2.993, 2.993, 13.243], "face": "(0001)", "cells_in_the_ending": 1, "outer_planes_before_relaxing": "Ti, N at 1.2 Å, Ti at 2.3 Å", "on_the_relaxed_bare_face": "each element's outermost atom lies at a depth of 0.0 Å for Ti, 1.1 Å for N and 4.4 Å for Ga", "bare_work_function_eV": 4.87}, "film": {"formula": "Co", "space_group": "Fm-3m", "lattice_lengths_A": [3.502, 3.502, 3.502], "face": "(111)", "cells_in_the_ending": 1, "outer_planes_before_relaxing": "Co, Co at 2.0 Å", "note": "The lattice lengths are the unstrained crystal's, and the bare levels the strained film's.", "bare_work_function_eV": 4.9}, "fit": "4 cells of Co(111) on 3 of Ti₂GaN(0001), with [1-10] along [1-100], in 23.3 Å² and 48 atoms; the film is strained by +4.7% and +4.7% in the plane and −5.1% along its normal", "values": {"work_of_separation_J_per_m2": 5.18, "shortest_distance_across_A": 2.37, "contact_potential_eV": 0.04}, "standard_errors": {}, "definitions": {"work_of_separation_J_per_m2": "The energy to part the interface into two relaxed slabs, with the film still strained.", "shortest_distance_across_A": "The shortest distance between an atom of the substrate and one of the film.", "contact_potential_eV": "The film's work function less the substrate's, on the bare faces that join."}, "search": ["the learned potential PET-MAD, with D3's dispersion, relaxed 32 placings of 2 pairs of endings, and has a work of separation of 6.12 J/m² for this one", "Ti₂GaN ends, before relaxing and in one cell of its face, in Ti, N at 1.2 Å, Ti at 2.3 Å", "the potential has no spin, and was given Ni in place of Co", "in the search, ferromagnetic Co kept its bulk's structure throughout"], "other_endings": [], "bonding": "shortest distance across 2.37 Å (Co–Ti, the film's atom first); contacts within 1.17 times their covalent radii and 0.7 Å of both atoms' shortest: Co–Ti 38.7 per nm² at 2.37–3.04 Å", "structure": {"cell_A": [[0.0, 5.184, 0.0], [-4.49, -2.592, 0.0], [0.0, 0.0, 35.84]], "symbols": "Ga Ti N Ti Ga Ti N Ti Ga Ti N Ti Ga Ti N Ti Ga Ti N Ti Ga Ti N Ti Co Co Co Co Co Co Co Co Co Co Co Co Co Co Co Co Co Co Co Co Co Co Co Co", "substrate_atoms": 24, "positions_from_the_learned_potential_A": [[-3.0, 1.73, 6.57], [-1.5, 0.86, 8.72], [-3.0, 0.0, 9.88], [-3.0, 1.73, 11.03], [-1.5, 0.86, 13.17], [-2.98, 1.73, 15.31], [-3.0, 0.0, 16.48], [-1.47, 0.84, 17.62], [-0.0, 1.73, 6.57], [-3.0, -1.73, 8.72], [-0.0, 0.0, 9.88], [-0.01, 1.73, 11.03], [-2.99, -1.73, 13.17], [-0.0, 1.74, 15.31], [-0.0, 0.0, 16.41], [-3.02, 3.44, 17.62], [-1.5, -0.87, 6.57], [-0.0, 3.46, 8.72], [-1.5, 2.59, 9.88], [-1.5, -0.86, 11.03], [-0.0, 3.46, 13.17], [-1.51, -0.87, 15.31], [-1.5, 2.59, 16.48], [-0.01, 3.5, 17.61], [-0.72, 3.96, 29.27], [-1.47, 0.08, 27.35], [-2.22, -1.22, 25.44], [-0.72, 3.96, 23.52], [-1.47, 0.08, 21.6], [-2.22, -1.22, 19.68], [-0.72, 1.37, 29.27], [-1.47, 2.67, 27.35], [-2.22, 1.37, 25.44], [-0.72, 1.37, 23.52], [-1.47, 2.67, 21.6], [-2.22, 1.37, 19.68], [-2.97, 2.67, 29.27], [-3.72, -1.22, 27.35], [-4.47, -2.52, 25.44], [-2.97, 2.67, 23.52], [-3.72, -1.22, 21.6], [-4.47, -2.52, 19.68], [-2.97, 0.08, 29.27], [-3.72, 1.37, 27.35], [-4.47, 0.08, 25.44], [-2.97, 0.08, 23.52], [-3.72, 1.37, 21.6], [-4.47, 0.08, 19.68]], "relaxed_positions_A": [[-3.0, 1.73, 6.57], [-1.5, 0.86, 8.72], [-3.0, 0.0, 9.88], [-3.0, 1.73, 11.03], [-1.5, 0.86, 13.17], [-2.98, 1.73, 15.3], [-2.99, 0.01, 16.45], [-1.47, 0.86, 17.59], [-0.0, 1.73, 6.57], [-3.0, -1.73, 8.72], [-0.0, 0.0, 9.88], [-0.01, 1.73, 11.03], [-2.99, -1.73, 13.17], [0.0, 1.75, 15.3], [0.0, 0.01, 16.39], [-3.01, 3.45, 17.6], [-1.5, -0.87, 6.57], [-0.0, 3.46, 8.72], [-1.5, 2.59, 9.88], [-1.5, -0.86, 11.03], [0.0, 3.46, 13.17], [-1.51, -0.86, 15.3], [-1.5, 2.6, 16.44], [-0.01, 3.5, 17.59], [-0.72, 3.96, 29.48], [-1.47, 0.07, 27.56], [-2.22, -1.23, 25.64], [-0.73, 3.96, 23.66], [-1.48, 0.12, 21.69], [-2.1, -1.17, 19.74], [-0.72, 1.36, 29.48], [-1.47, 2.66, 27.56], [-2.22, 1.36, 25.64], [-0.71, 1.37, 23.66], [-1.47, 2.66, 21.68], [-2.34, 1.43, 19.74], [-2.97, 2.66, 29.48], [-3.72, -1.23, 27.56], [-4.46, -2.52, 25.64], [-2.97, 2.65, 23.66], [-3.67, -1.26, 21.69], [-4.47, -2.53, 19.73], [-2.97, 0.07, 29.48], [-3.72, 1.36, 27.56], [-4.46, 0.07, 25.64], [-2.97, 0.07, 23.66], [-3.76, 1.33, 21.69], [-4.46, -0.07, 19.75]], "largest_force_eV_per_A": 0.041}, "run_times": ["structure search with the learned potential PET-MAD and D3 (48 atoms): 78 s on 16 vCPUs (Intel Xeon).", "r²SCAN+rVV10 relaxation of a slab in our DFT code, 3 runs (24 to 48 atoms): 40 to 311 s each on 16 vCPUs (AMD EPYC, Intel Xeon).", "r²SCAN+rVV10 single point of a slab in our DFT code, 3 runs (24 to 48 atoms): 49 to 287 s each on 16 vCPUs (Intel Xeon)."]}